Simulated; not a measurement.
{"formula": "Sr3AlAs3", "space_group": "Cmce", "property": "vacancy", "of": {"defect": "Sr vacancy", "site": ["Sr", "8f", 0, 0.174, 0.1512], "charge": 0}, "method": {"name": "r²SCAN+rVV10 supercell, relaxed in a fixed cell", "program": "dft", "known_error": "In 25 pure metals the vacancy's energy was 0.3 eV from the measured one on average and up to 1.1 eV off, and five vacancies other than O's in compounds with a gap were 0.2 to 1.1 eV too low; no alloy or metallic compound was checked, and of magnetic compounds only two oxides, whose O vacancies were 0.3 and 0.9 eV too high."}, "notes": ["It is in a supercell of 84 atoms that repeats every 12.7 Å.", "In the compound the chemical potential of Sr is at most its element's, and wherever it is lower, the vacancy costs less by as much.", "This functional tends to spread holes that may really be localised, with a distortion and a deep level, and no starting structure was made to localise a single one.", "Only the neutral defect was calculated, though in a crystal with a gap a charged one may cost less.", "An element's sites are numbered in the order in which the structure lists them.", "The remaining notes are on the crystal's structure and ground state.", "The gap in r²SCAN+rVV10 is typically 20 to 30% too narrow, by our tests."], "caution": "The crystal's structure or ground state is in some doubt; see the notes after the results.", "values": {"formation_energy_with_its_atom_put_in_its_element_eV": 4.78, "the_same_with_no_atom_moved_eV": 5.27, "element_as": "fcc Sr (space group Fm-3m, ferromagnetic in r²SCAN+rVV10, unlike the real metal; the moments lower that metal by about 8 meV per Sr atom)", "change_of_net_moment_muB": 0.0}, "structure": {"cell": {"a": 19.129, "b": 6.564, "c": 12.688}, "sites": [["Sr", "8f", 0, 0.174, 0.1512], ["Sr", "16g", 0.1769, 0.1877, 0.8687], ["Al", "8d", 0.4153, 0, 0], ["As", "8f", 0, 0.2096, 0.3976], ["As", "16g", 0.1586, 0.2042, 0.6201]], "relaxed_in": "r²SCAN+rVV10", "starting_structure": "a measured one from the Crystallography Open Database"}, "ground_state": {"method": "r²SCAN+rVV10", "program": "dft", "energy_above_hull_meV_per_atom": 0, "magnetic_order": "none"}, "notes_on_the_results": {"notes": ["Of the sites that DFT relaxed, the cheapest is Sr1.", "Relaxing moves the nearest atoms: 6 As by between 0.04 Å inwards and 0.14 Å outwards; 2 Al by 0.22 Å inwards.", "The crystal's gap in r²SCAN+rVV10 is 1.27 eV, and the vacancy leaves 2.0 holes in the valence band or near it. Electrons or holes crowd the band of so small a cell, and an estimate of that, 0.08 eV, has been taken off the energy.", "A learned potential (PET-OMat) gave DFT its first guesses, and found no other low minimum by pushing the atoms around this vacancy. Eight further starting structures for DFT had a new bond between two of the vacancy's anions. Those gave no clearly lower form. Also relaxed: Sr2, 0.21 eV higher (its largest move is Al's 0.43 Å); Sr1 from a starting structure with bonded anions, 0.77 eV higher (its largest move is As's 1.29 Å and its shortest new contact is As–As at 2.63 Å); Sr1 from a starting structure with bonded anions, 0.88 eV higher (its largest move is As's 1.10 Å and its shortest new contact is As–As at 2.70 Å).", "The remaining notes are on the crystal's structure and ground state.", "Learned potentials relaxed some other structures of this formula and put them higher, and DFT didn't calculate them, so one may still be lower."]}, "run_times": {"this_property": ["The learned potential PET-OMat, relaxations of a supercell with a vacancy (83 atoms, 2 defect positions): 86 s on 16 vCPUs (AMD EPYC).", "r²SCAN+rVV10 relaxation in a fixed cell, 18 runs (2 k-points): from 27 s (83 atoms, 5 steps) to 78 s (83 atoms, 10 steps) on 16 vCPUs (AMD EPYC), summing to 15 min.", "r²SCAN+rVV10 single point, 26 runs: from 12 s (28 atoms, 24 k-points) to 53 s (83 atoms, 2 k-points, spin-polarised) on 16 vCPUs (AMD EPYC), summing to 17 min.", "r²SCAN+rVV10 single point (28 atoms, 6 k-points): 21 s on 4 vCPUs (AMD EPYC).", "Together these used 9.0 vCPU-hours.", "Its runs, timed or not, include those on the perfect crystal, but not any shared ones behind its element's energy."]}}